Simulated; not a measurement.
{"formula": "NiTi2Te4", "space_group": "C2/m", "property": "band gap", "method": {"name": "HSE06, without phonons or spin–orbit coupling", "program": "dft", "known_error": "In our tests HSE06 and r²SCAN disagreed on which magnets are half-metals, as on Co₂MnSi and Co₂FeSi, and we have no test of one spin's gap against measurement."}, "notes": ["HSE06 exaggerates a metal's splitting of the spins, and can make a half-metal of one that really has no such gap, or no moments.", "The calculation keeps the crystal's symmetry, so it could miss a gap that needs orbitals or charges to order, or atoms to pair.", "The remaining notes are on the crystal's structure and ground state.", "r²SCAN can give a metal moments that are too large, or that the real one lacks, and can choose the wrong order."], "caution": "Some of these results are doubtful; see the notes after them.", "values": {"band_gap_eV": 0.0, "gap_of_one_spin_eV": 0.41, "sizes_of_the_largest_moments_within_atomic_spheres_μB": {"Ni": 1.28, "Ti": 0.75}}, "structure": {"cell": {"a": 14.19, "b": 3.869, "c": 6.71, "beta": 117.49}, "sites": [["Ni", "2a", 0, 0, 0], ["Ti", "4i", 0.2511, 0, 0.2672], ["Te", "4i", 0.1138, 0, 0.4503], ["Te", "4i", 0.378, 0, 0.0424]], "relaxed_in": "r²SCAN", "starting_structure": "a calculated one from the Alexandria database"}, "ground_state": {"method": "r²SCAN", "program": "dft", "energy_above_hull_meV_per_atom": 92, "band_gap_eV": 0.0, "band_gap_with_spin_orbit_eV": 0.0, "magnetic_order": "ferrimagnetic"}, "notes_on_the_results": {"notes": ["It is a half-metal in HSE06: the minority spin has a gap of 0.41 eV, with the Fermi level about 0.1 eV above the gap's lower edge.", "HSE06's state is the lower of two that were found with the d or f orbitals filled differently, by 2 meV per atom.", "In r²SCAN it isn't a half-metal."]}, "run_times": {"this_property": ["HSE06 single point with band energies, 2 runs (7 atoms, 108 k-points, bands at 11 k-points, spin-polarised): 88 s to 1.8 min each on 16 vCPUs (AMD EPYC).", "PBEsol+U single point, 6 runs (7 atoms, 16 k-points, spin-polarised): 4 to 6 s each on 4 vCPUs (AMD EPYC), summing to 28 s.", "PBEsol+U search for the lowest filling of the orbitals (7 atoms, 16 k-points, spin-polarised, light settings): 42 s on 4 vCPUs (AMD EPYC).", "Together these used 56 vCPU-minutes."]}}